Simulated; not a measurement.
{"molecule": "GeH", "what": "The cross section and rate for the ionisation of germylidyne radical by electrons, with its polarisability, in the gas", "formula": "HGe", "about": "Each species is calculated as one molecule in vacuum, in its lowest form found. Molecules are chosen to fill series, and some have never been made.", "series": ["The ions of MH, in the gas", "The ions of GeX, in the gas", "The ions of GeHₙ, in the gas", "The ions of GeHMeₙ, in the gas", "The ions of GeHEtₙ, in the gas", "The ions of GeHFₙ, in the gas", "The ions of GeHClₙ, in the gas", "The ions of GeHBrₙ, in the gas", "The ions of GeHIₙ, in the gas", "The ions of GeH(NH2)ₙ, in the gas", "The ions of GeH(NMe2)ₙ, in the gas", "The ions of GeH(OH)ₙ, in the gas", "The ions of GeH(OMe)ₙ, in the gas"], "method": {"structure": "The lowest form found of the neutral, a doublet, from starts that the learned potential OrbMol-v2 proposed. It was relaxed in ωB97X-D3(BJ), in PySCF.", "cross_section": "The binary-encounter-Bethe (BEB) model of Kim and Rudd (Phys. Rev. A 50, 3954), a formula with no fitted constant, on the binding and kinetic energies of Hartree–Fock orbitals from PySCF 2.15.1. Those are in def2-TZVP. The level with the largest share (96%) of the orbital that ωB97X-D3(BJ)'s ion lacks is moved to ωB97M-V's vertical ionisation energy, as is any that lies above that, and the others keep Hartree–Fock's energies, which are often too deep. The rates depend strongly on those levels, so they're rougher than the peak. It's the total over all the ions that a collision gives, but leaves out excitation followed by autoionisation. Orbitals of like energies are listed together. Atoms beyond Ne have that basis uncontracted, and SBKJC core potentials, after Huo and Kim (Chem. Phys. Lett. 319, 576). Ionisation from those cores is left out.", "on_G₀W₀'s_levels": "The same sum, on ωB97X-D3(BJ)'s orbitals in that basis, with their binding energies from PySCF's G₀W₀ (density-fitted, by analytic continuation), and with no level moved. Each estimates a band of the photoelectron spectrum, without spin–orbit coupling, though beyond about 20 eV a real band often breaks up into satellites. Levels that DFT puts deeper than 40 eV only keep DFT's energies, and are marked so. A level's make-up is Löwdin's, in the free atoms' orbitals. Each spin has levels of its own, which only roughly stand for the ion's multiplets.", "dipole_and_polarisability": "ωB97M-V without its VV10 term, in PySCF, with all electrons in x2c-TZVPPall and diffuse functions. The polarisability is the electronic part alone, from the dipole in small static fields."}, "checks_against_measurements": ["On 13 measured peak cross sections of main-group molecules (etchants, CO2 and halides of Si, Ga, Ge and Sn), BEB on Hartree–Fock's levels is off by a mean of 1.54 Å² (20.6%), and it misses the limits that were set beforehand (20% in values, 50% in their differences, and 85% of those with the right sign). Its mean signed error is -9.8%, and its largest is 3.71 Å². Its differences between related molecules are 38% off, and 10 of the 11 that are clearly not zero have the right sign. On those 13, BEB on G₀W₀'s levels is off by 22.7%, and misses the limits too. On 7 more (alcohols, oxides of nitrogen and C2H2), which are too few to judge, the two are off by 12.5% and 20.6%, or 16.1% and 19.5% with a rough value for SiMe4.", "The rates, and the cross sections away from the peak, aren't checked.", "On 240 measured photoelectron bands up to 20 eV, of 50 small closed-shell molecules with no metal (matched in order), G₀W₀ is off by a mean of 0.24 eV (1.6%) and at most 1.0 eV, which passes the limit of 3% that was set beforehand. On 58 measured first bands of closed shells, many with heavy atoms, G₀W₀ is off by a mean of 0.15 eV (1.3%) and at most 0.5 eV, which passes the limit of 3% that was set beforehand. Radicals' aren't checked.", "On 16 measured polarisabilities (of hydrides, halides, three metallocenes and OsO4), ωB97M-V is off by a mean of 0.31 Å³ (3.6%), which passes the limit of 6% that was set beforehand, as do its trends. It had no case like this one, so this counts as unchecked."], "vertical_ionisation_energy_eV": {"ωB97M-V": 7.68, "PBE0-D3(BJ)": 7.83, "r²SCAN-D4": 7.99, "B2GP-PLYP-D3(BJ)": 7.73, "CCSD(T)": 7.77}, "Hartree–Fock_orbitals_[binding_eV,kinetic_eV,electrons]": [[7.7, 10.0, 1, "moved to the ionisation energy"], [9.9, 11.7, 1], [10.3, 12.1, 1], [16.6, 9.2, 1], [18.2, 8.6, 1]], "BEB_cross_section_Å²": {"8 eV": 0.072, "10 eV": 0.541, "12 eV": 1.31, "15 eV": 2.29, "20 eV": 3.45, "30 eV": 4.67, "50 eV": 5.05, "70 eV": 4.77, "100 eV": 4.22, "200 eV": 2.94, "500 eV": 1.56, "1000 eV": 0.907}, "its_peak": {"eV": 46, "Å²": 5.06}, "BEB_rate_coefficient_for_Maxwellian_electrons_m³_per_s": {"kT = 2 eV": {"value": 6.6e-16, "with_the_methods'_highest_and_lowest_ionisation_energies": [5.6e-16, 6.6e-16]}, "kT = 3 eV": {"value": 3.5e-15, "with_the_methods'_highest_and_lowest_ionisation_energies": [3.1e-15, 3.5e-15]}, "kT = 5 eV": {"value": 1.5e-14, "with_the_methods'_highest_and_lowest_ionisation_energies": [1.4e-14, 1.5e-14]}, "kT = 10 eV": {"value": 5.4e-14, "with_the_methods'_highest_and_lowest_ionisation_energies": [5.2e-14, 5.4e-14]}}, "on_G₀W₀'s_levels": {"G₀W₀_levels_[binding_eV,kinetic_eV,electrons,make-up]": [[7.7, 10.2, 1, "99% Ge 4p"], [10.1, 12.1, 1, "48% Ge 4p, 29% H 1s"], [10.5, 12.4, 1, "48% Ge 4p, 32% H 1s"], [16.1, 9.0, 1, "70% Ge 4s, 27% H 1s"], [16.8, 8.7, 1, "76% Ge 4s, 22% H 1s"]], "BEB_cross_section_Å²": {"8 eV": 0.0654, "10 eV": 0.514, "12 eV": 1.23, "15 eV": 2.18, "20 eV": 3.4, "30 eV": 4.65, "50 eV": 5.05, "70 eV": 4.78, "100 eV": 4.24, "200 eV": 2.95, "500 eV": 1.57, "1000 eV": 0.911}, "its_peak": {"eV": 46, "Å²": 5.07}, "BEB_rate_coefficient_for_Maxwellian_electrons_m³_per_s": {"kT = 2 eV": 6.2e-16, "kT = 3 eV": 3.3e-15, "kT = 5 eV": 1.5e-14, "kT = 10 eV": 5.3e-14}, "agreement": "Its first level, at 7.70 eV, is 1% above ωB97M-V's vertical ionisation energy without its spin–orbit shift. Its peak is within 1% of that on Hartree–Fock's levels, and its rate at kT = 3 eV is 4% below theirs."}, "in_ωB97M-V": {"dipole_moment_D": 0.26, "mean_polarisability_Å³": 6.5}, "atoms_in_ωB97X-D3(BJ)_Å": "Ge 0.000 0.000 0.000; H 1.203 -0.322 -0.995", "run_times": ["ωB97X-D3(BJ) relaxations of a neutral species, with its vibrations, and its single points in four functionals and with spin–orbit coupling, and its ions at that structure, its Hartree–Fock orbitals and its dipole in small fields, in PySCF (2 atoms): 85 s on 4 vCPUs (AMD EPYC).", "ωB97X-D3(BJ) single points of a neutral and its cation, with the neutral's Hartree–Fock orbitals and G0W0 levels, in PySCF (2 atoms): 11 s on 4 vCPUs (Intel Xeon)."]}